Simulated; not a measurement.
{"formula": "CsCrCl3", "space_group": "C2/c", "property": "core-level shift in X-ray photoemission", "of": {"line": "Cl 2p", "reference": "BiOCl, in space group 129"}, "method": {"name": "r²SCAN without a U or spin–orbit coupling, with a core electron taken out of one atom in a supercell of 50 atoms, and the valence electrons relaxed (ΔSCF). Our own script subtracts the reference crystal's result", "program": "VASP 6.6.1, with our DFT code and pydefect 0.10.1 for a charged supercell's images", "known_error": "Our only tests on halogens were five lines of Cl, Br and I in semiconductors without moments, whose shifts lay from 0.3 eV below rough measured ones to 1.7 above them."}, "notes": ["The spins were started in the crystal's antiferromagnetic order, but without its U. The reference, BiOCl, is calculated with no moments allowed, so any shift includes what the moments themselves do.", "The hole leaves the supercell charged. The screening part includes a correction of +0.57 eV for its periodic images, with the electrons' permittivity of 3.1 to 3.4 that our DFT code gives in PBEsol+U.", "Counted from the valence band's top, as the known error's measurements of such crystals are too, a shift tells as much of that top as of the atom's charge. Counted from the Fermi level, as most spectra are, the line would lie higher by up to that top's real distance from the conduction band. The top is r²SCAN's, whose error differs between kinds of state, so a small shift between two crystals with unlike tops may be the functional's.", "The reference is counted from its valence band's top, so the shift is higher than it would be from its Fermi level, by up to its gap. The reference's hole is corrected for its periodic images, and that is subtracted with it.", "The sites of Cl are numbered as the structure lists them, and a value without a site is the mean over its atoms.", "A positive shift is a higher binding energy than the reference's. The initial-state part is from the level's depth in the ground state, and the screening part is positive where the hole is screened less well than in the reference. Satellites, vibrations and surfaces are left out.", "The level's depth is from the crystal's own cell, and the screening part from two runs of the supercell with the same settings, with the hole and without. There the hole's atom is a species of its own, and the others may have softer PAW files.", "The reference was calculated at its measured structure.", "The remaining notes are on the crystal's structure and ground state.", "In our tests on five chlorides and bromides, the gap in r²SCAN with a U was up to 1.5 eV too narrow.", "r²SCAN+U+rVV10 can choose the wrong magnetic order, or give one to a crystal that really has none.", "With a U, an order of the d orbitals can distort a crystal far more than it really does."], "structure": {"cell": {"a": 7.249, "b": 12.277, "c": 6.157, "beta": 92.75}, "sites": [["Cs", "4e", 0, 0.3367, 0.25], ["Cr", "4a", 0, 0, 0], ["Cl", "4e", 0, 0.8464, 0.25], ["Cl", "8f", 0.2431, 0.0842, 0.2181]], "relaxed_in": "r²SCAN+U+rVV10 (U = 1 eV on Cr)", "starting_structure": "a calculated one from the Materials Project"}, "values": {"binding_energy_from_the_valence_band_top_eV": 198.48, "binding_energy_shift_eV": 2.98, "initial_state_part_eV": 2.43, "screening_part_eV": 0.54, "binding_energy_from_the_valence_band_top_by_site_eV": {"Cl1": 198.73, "Cl2": 198.35}, "binding_energy_shift_by_site_eV": {"Cl1": 3.23, "Cl2": 2.85}, "initial_state_part_by_site_eV": {"Cl1": 2.72, "Cl2": 2.29}, "screening_part_by_site_eV": {"Cl1": 0.51, "Cl2": 0.56}, "counted_from": "the valence band's top", "reference_counted_from": "the valence band's top"}, "ground_state": {"method": "r²SCAN+U+rVV10", "program": "our DFT code", "energy_above_hull_meV_per_atom": 0, "magnetic_order": "antiferromagnetic"}, "notes_on_the_results": {"notes": ["The binding energy is that of Cl 2p3/2, on a scale that puts BiOCl at 195.5 eV, which we worked out from the spectra of Bhachu et al., 2016. That value is good only to about half an eV.", "The remaining notes are on the crystal's structure and ground state.", "The crystal's relaxation began in space group P6_3/mmc with 10 atoms in the primitive cell, and didn't keep that symmetry."]}, "run_times": {"this_property": ["Our DFT code, PBEsol+U DFPT permittivity and Born charges with their ground state (10 atoms, 120 k-points, further k-points of its own for the field's response, spin-polarised): 1.8 min on 16 vCPUs (Intel Xeon).", "pydefect, image-charge correction, 2 runs: 1 to 2 s each on 4 vCPUs.", "Our DFT code, r²SCAN DFPT permittivity and Born charges with their ground state (6 atoms, 72 k-points, further k-points of its own for the field's response): 10 s on 4 vCPUs (AMD EPYC).", "Its runs, timed or not, include those on its reference."]}}